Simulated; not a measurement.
{"material": "amorphous Nb₂₅Ni₂₅Ti₂₅Zr₂₅", "nominal_atomic_percent": {"Nb": 25.0, "Ni": 25.0, "Ti": 25.0, "Zr": 25.0}, "how_its_cells_were_made": "The learned potential PET-MAD-S 1.6 cooled 6 melts of about 96 atoms (starting temperature 1800 to 2200 K) at 14 to 17 K/ps, with its pressure corrected to DFT's, to 45% of their starting temperature, and then to 300 K in a few ps. VASP, in r²SCAN at one k-point, without spin, then relaxed each glass's atoms and volume at 0 K. So fast a quench leaves more disorder than a real glass has, and the composition may really crystallise or unmix.", "cell": "Number 5 of 6. One cell's values scatter about the glass's.", "atoms_in_the_cell": {"Nb": 24, "Ni": 24, "Ti": 24, "Zr": 24}, "structure": {"method": "A learned potential's quench, relaxed in r²SCAN by VASP.", "cubic_cell_side_angstrom": 11.826, "positions_angstrom": {"Nb": [[5.22, 4.37, 1.93], [0.95, 1.65, 2.61], [1.59, 10.33, 10.67], [2.1, 0.96, 11.65], [1.82, 8.19, 0.48], [2.9, 11.19, 3.79], [11.14, 7.6, 10.73], [5.38, 4.71, 8.75], [2.7, 3.47, 0.71], [9.81, 2.09, 1.83], [9.56, 10.32, 5.32], [7.34, 3.34, 9.93], [7.38, 8.68, 4.79], [10.74, 10.04, 9.84], [6.81, 8.96, 2.09], [7.0, 3.57, 6.71], [10.94, 0.16, 0.2], [8.09, 5.62, 8.4], [8.8, 10.46, 0.51], [3.99, 1.19, 1.92], [3.75, 9.66, 8.5], [10.01, 4.65, 3.05], [3.31, 3.79, 3.57], [8.92, 7.78, 0.51]], "Ni": [[11.48, 3.68, 9.51], [3.16, 8.77, 2.89], [1.35, 7.7, 6.82], [10.62, 5.83, 8.83], [5.56, 4.58, 4.65], [11.81, 9.11, 5.41], [2.93, 5.69, 5.24], [3.9, 8.72, 10.78], [2.63, 0.21, 8.81], [6.4, 1.93, 2.16], [11.26, 9.38, 0.93], [5.24, 8.71, 6.38], [10.69, 11.38, 2.69], [5.96, 11.3, 1.48], [9.9, 7.26, 4.57], [7.7, 7.89, 7.12], [2.89, 5.12, 9.05], [7.96, 5.92, 5.34], [6.54, 10.97, 5.79], [2.72, 1.66, 4.69], [9.51, 2.21, 10.94], [0.14, 2.76, 7.3], [4.79, 7.57, 1.23], [8.81, 10.11, 7.66]], "Ti": [[5.03, 3.0, 11.24], [1.3, 10.96, 1.7], [7.56, 3.77, 1.0], [6.48, 10.19, 8.06], [0.88, 3.43, 5.05], [5.2, 10.27, 3.9], [3.89, 10.11, 1.06], [0.01, 2.75, 11.71], [0.47, 11.43, 4.63], [8.75, 11.8, 9.47], [7.98, 0.85, 6.44], [9.65, 9.03, 2.93], [0.74, 8.86, 3.23], [1.71, 1.12, 6.75], [11.8, 0.84, 9.51], [0.89, 5.15, 7.6], [0.51, 4.19, 2.24], [11.27, 6.78, 1.75], [2.95, 8.87, 5.48], [5.61, 7.54, 8.9], [4.03, 11.35, 6.42], [5.94, 6.21, 6.45], [3.49, 6.61, 7.3], [1.15, 10.19, 7.5]], "Zr": [[6.69, 6.19, 11.33], [9.51, 2.7, 8.25], [5.7, 1.45, 8.17], [9.66, 4.95, 11.33], [10.25, 1.73, 4.79], [0.52, 6.39, 4.73], [6.31, 9.51, 11.07], [7.81, 3.35, 3.9], [3.74, 3.53, 6.6], [8.47, 8.2, 9.58], [5.36, 1.54, 4.71], [2.46, 6.23, 2.21], [7.96, 11.77, 3.26], [10.77, 0.08, 7.14], [7.73, 6.33, 2.75], [3.87, 6.08, 11.16], [1.72, 7.72, 9.3], [2.28, 2.78, 9.36], [4.89, 7.06, 3.86], [7.36, 0.99, 11.82], [10.08, 4.81, 6.11], [0.94, 5.42, 11.15], [10.47, 7.87, 7.22], [4.55, 0.02, 10.52]]}}, "density": {"method": "The volume that VASP's r²SCAN gave after the learned potential's quench.", "known_error": "Against 31 measured amorphous metals it was 3% high on average, and its root-mean-square error in a change was 9%.", "g_per_cm3": 7.0}, "resistivity": {"method": "Calculated by the Kubo–Greenwood formula, in r²SCAN without spin, by our plane-wave PAW DFT code, at 500 eV on a shifted 3×3×3 mesh. The formula's delta function is broadened to a half-width of 0.1 eV at 1/e of its height. The conductivity is averaged over the axes. The structure is VASP's relaxed one, with no thermal motion, so the temperature enters only by the Fermi function. Spin–orbit coupling, localisation beyond the cell, and a real sample's impurities, voids and surfaces are left out.", "known_error": "It narrowly missed our bar on 93 measured amorphous metals with under 40% of Mn, Fe and Co. It was about 10% low on average, and the root-mean-square error of the logarithm was 26% (32% among films), against 53% for one constant. By a split made afterwards, the 71 that are based on transition metals give 21% against 28%, with 83% of clearly different pairs in the right order, where our bar is 85%. All ten that measure over 300 µΩ cm came out at 0.4 to 0.7 of that. Only one of the 93 held nitrogen, and none was a boride or phosphide of an early transition metal.", "cautions": ["Some of these results are doubtful; see the notes after them."], "at_300_k_microohm_cm": 159.0, "at_other_broadenings_microohm_cm": {"0.05 eV": 163.0, "0.2 eV": 154.0, "0.4 eV": 143.0}, "notes_on_the_results": {"cautions": ["In this cell, the program found no broadening at which the conductivity is level at 300 K.", "Among the checked alloys that were calculated at 100 to 200 µΩ cm, one constant did as well as this method (22%), so a small difference from another such alloy may not be real."]}}, "density_of_states": {"method": "Our sums over the same levels, in r²SCAN without spin, by our plane-wave PAW DFT code, each broadened by exp(−x²/s²) with s = 0.15 eV, and counting both spins.", "known_error": "It wasn't checked against measurements. A measured Sommerfeld coefficient is larger than the bare one, by the electrons' coupling to vibrations and spins.", "at_the_fermi_level_per_ev_and_atom": 0.98}, "run_times": ["r²SCAN ground state and Kubo–Greenwood sums in our DFT code (96 atoms): 336 s on 16 vCPUs (AMD EPYC)."]}